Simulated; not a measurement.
{"formula": "Sr2CdGe2OS6", "space_group": "P-42_1m", "property": "relaxed structure and ground state", "method": {"name": "BLYP", "program": "dft", "in_general": "The crystal is relaxed with density functional theory in a plane-wave PAW code, using BLYP, a GGA functional, with spin. DFT starts from a learned potential's guess (PET-MAD or PET-OMat) where that lies near the starting structure, and from the starting structure too where the guess goes far. A few collinear magnetic orders are tried wherever a moment survives, and the relaxation keeps the starting symmetry unless such an order lowers it. All this is at 0 K, for perfectly ordered crystals, without zero-point energy, spin–orbit coupling, a Hubbard U or long-range dispersion forces."}, "structure": {"cell": {"a": 9.919, "c": 6.406}, "sites": [["Sr", "4e", 0.1572, 0.6572, 0.4904], ["Cd", "2a", 0, 0, 0], ["Ge", "4e", 0.3772, 0.8772, 0.0892], ["O", "2c", 0, 0.5, 0.7919], ["S", "4e", 0.3682, 0.8682, 0.7466], ["S", "8f", 0.0624, 0.187, 0.7385]], "relaxed_in": "BLYP", "starting_structure": "a measured one from the Crystallography Open Database", "before_relaxation": {"space_group": "P-42_1m", "cell": {"a": 9.608, "c": 6.208}, "sites": [["Sr", "4e", 0.1563, 0.6563, 0.4885], ["Cd", "2a", 0, 0, 0], ["Ge", "4e", 0.3757, 0.8757, 0.0952], ["O", "2c", 0, 0.5, 0.7896], ["S", "4e", 0.3658, 0.8658, 0.75], ["S", "8f", 0.0624, 0.1842, 0.734]]}}, "values": {"volume_Å3_per_atom": 26.26, "density_g_per_cm3": 3.38, "formation_energy_eV_per_atom": -1.274, "band_gap_eV": 2.01, "least_direct_gap_eV": 2.06, "magnetic_order": "none"}, "measured": ["The calculation began from the structure of COD 7245028 (Tian et al., RSC Advances, 2022, doi:10.1039/D2RA02605H)."], "notes_on_the_results": {"notes": ["Relaxed Sr₂CdGe₂OS₆: space group P-42_1m, 24 atoms in the primitive cell, 26.26 Å³ per atom, 3.38 g/cm³", "Neighbours: Sr has 1 O at 2.93 Å and 7 S at 3.11 to 3.38 Å. Cd has 4 S at 2.57 Å [CdS₄ tetrahedron, angles 99 to 115°]. Ge has 1 O at 1.88 Å and 3 S (1 at 2.20 and 2 at 2.27 Å) [GeOS₃ tetrahedron, angles 100 to 118°]. O has 2 Ge at 1.88 Å (132° apart) and 2 Sr at 2.93 Å. S1 has 1 Ge at 2.20 Å and 3 Sr (2 at 3.25 and 1 at 3.38 Å). S2 has 1 Ge at 2.27 Å, 1 Cd at 2.57 Å (Ge–S–Cd 110°) and 2 Sr at 3.11 and 3.16 Å. The shortest Ge–Ge distance is 3.45 Å, Sr–Ge 3.88 Å and Cd–Ge 3.98 Å.", "Formation energy: −1.274 eV per atom, from fcc Sr (space group Fm-3m), hcp Cd (space group P6_3/mmc), Ge (space group Fd-3m), O₂ molecules and orthorhombic S₈ (space group Fddd).", "Magnetism: no moments survive from a start with parallel spins.", "Band gap (BLYP): 2.01 eV, indirect, from Z to Γ. The least direct gap is 2.06 eV, at Γ."]}, "run_times": {"this_calculation": ["The learned potential PET-MAD, first guess at the structure, which DFT may not use (24 atoms): 12 s on 4 vCPUs (AMD EPYC).", "BLYP single point, 2 runs (24 atoms): 26 s (16 k-points, spin-polarised) and 30 s (72 k-points) on 4 vCPUs.", "BLYP relaxation (24 atoms, 16 k-points, 7 steps): 22 s on 4 vCPUs (AMD EPYC).", "BLYP single point with band energies (24 atoms, 16 k-points, bands at 36 k-points): 12 s on 16 vCPUs (AMD EPYC).", "BLYP single point with band energies (24 atoms, 16 k-points, bands at 16 k-points): 22 s on 4 vCPUs (AMD EPYC).", "Together these used 11 vCPU-minutes."]}}